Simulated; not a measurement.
{"formula": "TcI3Cl", "space_group": "C2/m", "property": "altermagnetism and spin splitting", "method": {"name": "r²SCAN+rVV10", "program": "dft", "known_error": "Its classing of a given order agreed with a second analysis for all 137 antiferromagnets in our tests, so it is as sure as the calculated order and structure."}, "notes": ["In the calculated order, spins are opposed in all of the Tc–Tc pairs at 3.68 Å and in none at 4.01 Å. The real crystal's pattern can be another.", "The values leave out spin–orbit coupling.", "The remaining notes are on the crystal's structure and ground state.", "Without a U, the gap in r²SCAN+rVV10 of a compound with moments on an open d shell can be several times too narrow.", "With spin–orbit coupling a gap in r²SCAN+rVV10 is usually too narrow, so it needn't be nearer the real one than the gap without.", "r²SCAN+rVV10 can choose the wrong magnetic order, or give one to a crystal that really has none."], "caution": "The crystal's structure or ground state is in some doubt; see the notes after the results.", "structure": {"cell": {"a": 8.5, "b": 9.928, "c": 7.684, "beta": 91.99}, "sites": [["Tc", "4i", 0.0028, 0, 0.2394], ["I", "4g", 0, 0.2054, 0], ["I", "4h", 0, 0.1915, 0.5], ["I", "4i", 0.3171, 0, 0.2568], ["Cl", "4i", 0.2713, 0, 0.7679]], "relaxed_in": "r²SCAN+rVV10", "starting_structure": "a calculated one from the Alexandria database"}, "values": {"is_altermagnet": false, "largest_spin_moment_within_a_sphere_μB": 1.89}, "ground_state": {"method": "r²SCAN+rVV10", "program": "dft", "energy_above_hull_meV_per_atom": 37, "magnetic_order": "antiferromagnetic"}, "notes_on_the_results": {"notes": ["It isn't an altermagnet, since a translation takes one spin's atoms to the other's, which makes the two spins' bands the same at every k-point. None of the orders that were searched is one.", "The remaining notes are on the crystal's structure and ground state.", "The crystal's relaxation began in space group Cmcm with 10 atoms in the primitive cell, and didn't keep that symmetry.", "The ground state's band edges weren't searched for again with spin–orbit coupling, so its gap with that may be too wide."]}}